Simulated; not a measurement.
{"material": "amorphous C₇₉B₁₂H₉ at 2.801 g/cm³", "nominal_atomic_percent": {"B": 12.0, "C": 79.0, "H": 9.0}, "how_its_cells_were_made": "Learned potentials (NEPs) cooled 6 melts of about 105 atoms (starting temperature 4000 K) at 8.8 to 140 K/ps, at the stated density. Of several coolings of each, the amorphous one of lowest energy was annealed by the learned potential PET-MAD. The amorphous ones were 6 from NEP89. VASP, in r²SCAN+rVV10 without spin, then relaxed each glass's atoms at 0 K. Springs hindered gas molecules from forming while it was hot. The density is an input. So fast a quench leaves far more dangling bonds than a real film has, and the composition may really crystallise or unmix.", "cells": 6, "density": {"method": "It's an input.", "g_per_cm3": 2.8}, "pressure": {"method": "The static pressure at that density, in r²SCAN+rVV10 by our DFT code.", "known_error": "It was within 1.5 GPa of VASP's in 19 films. It depends on the quench, and isn't a prediction of a deposited film's stress.", "caution": "Some of these results are doubtful; see the notes after them.", "gpa": 10.2, "notes_on_the_results": {"caution": ["At this density the quenched network is strongly compressed, so the values below aren't those of a film that is free of stress."]}}, "thermal_conductivity": {"method": "Calculated by the harmonic theory of Allen and Feldman, in r²SCAN+rVV10 without spin, by our plane-wave PAW DFT code. That relaxed each cell's atoms again at its volume, to 0.003 eV/Å, and found its force constants by perturbation theory, at 500 eV and the k-point (¼, ¼, ¼). They were interpolated to 4×4×4 wavevectors, with the long-ranged forces of the Born charges. Those forces are left out in cells 1, 2, 3 and 6, where the filled and empty levels at that k-point, which may be a defect's, lie within 0.5 eV, and the levels there are smeared by 0.05 eV. A mode's diffusivity sums its couplings to the others by the heat flux, and we gave that sum's delta function a Gaussian's standard deviation of 2.8 to 2.9 meV, which is four spacings of the lower half of the modes. The modes have Bose–Einstein statistics, and the structure is frozen at every temperature. Anharmonicity, the long free paths of sound waves, any electrons' heat and a film's interfaces are left out.", "known_error": "It failed its check, and can read far too low. For 17 films of silicon nitride, silicon and carbon at room temperature, it gave a median 0.7 of the measured value, and 0.4 to 1.0 for eight in ten. It told them apart no better than one constant does. Hydrogenated silicon came out at a third of the measured value, and a bulk diamond-like carbon at under a tenth. Three carbon films read 0.8 to 1.5 at room temperature, and 0.4 to 0.9 at 100 K.", "numerical_tests": "In tests on ten networks' cells, more k-points moved the value at 300 K by 1% or less, and the Born charges' forces by up to 3%. Twice the atoms raised silicon's by 11%. VASP's force constants, with our own sum, agreed within about 1% in one cell.", "cautions": ["Some of these results are doubtful; see the notes after them."], "at_300_k_w_per_m_k": 2.03, "its_standard_error_over_the_cells": 0.05, "by_cell_at_300_k_w_per_m_k": {"1": 2.09, "2": 2.15, "3": 1.89, "4": 2.17, "5": 1.91, "6": 1.94}, "thermal_diffusivity_at_300_k_mm2_per_s": 0.969, "by_temperature_w_per_m_k": {"100 K": 0.453, "150 K": 0.87, "200 K": 1.3, "250 K": 1.69, "300 K": 2.03, "400 K": 2.53, "500 K": 2.87, "600 K": 3.09}, "notes_on_the_results": {"cautions": ["In cells 1, 2, 4, 5 and 6, halving or doubling the Gaussian changes the value at 300 K by 10 to 16%.", "In every cell, halving or doubling the Gaussian changes the value at 100 K by 33 to 47%."]}}, "minimum_thermal_conductivity": {"method": "Cahill and Pohl's formula, for comparison, with the speeds of sound from Voigt's averages of VASP's r²SCAN+rVV10 elastic constants. For those a learned potential proposed how the ions follow a strain.", "known_error": "For 17 films, the value at 300 K was a median 0.75 of the measured one, and 0.55 to 1.5 for eight in ten. It told them apart no better than one constant does.", "longitudinal_and_transverse_speeds_km_per_s": [14.5, 8.77], "at_300_k_w_per_m_k": 1.9, "at_high_temperature_w_per_m_k": 5.1}, "thermodynamics": {"method": "Our harmonic sums over the same r²SCAN+rVV10 modes of our DFT code, at constant volume.", "known_error": "They weren't checked against measurements. They leave out anharmonicity, expansion, the glass transition and the configurational entropy.", "heat_capacity_j_per_g_k": {"100 K": 0.0805, "150 K": 0.211, "200 K": 0.379, "250 K": 0.563, "300 K": 0.747, "400 K": 1.08, "500 K": 1.34, "600 K": 1.53}, "vibrational_entropy_at_300_k_j_per_k_and_mole_of_atoms": 4.24, "zero_point_energy_mev_per_atom": 177.0}, "vibrations": {"method": "Our sums over the same harmonic r²SCAN+rVV10 modes and Allen–Feldman diffusivities of our DFT code, with the cells pooled. A participation ratio is 1 where all atoms share a mode's energy equally.", "known_error": "They weren't checked against measurements. In four cells of various glasses, VASP's wavenumbers agreed within about 5 cm⁻¹ (root mean square). So small a cell describes the lowest band poorly, and overstates a localised mode's participation ratio.", "columns": ["per cent of the modes", "their mean diffusivity in mm²/s", "per cent of the conductivity at 300 K", "their mean participation ratio at Γ", "per cent of the infrared intensity at Γ, by the Born charges of cells 4 and 5"], "by_wavenumber_per_cm": {"0 to 200": [1.2, 3.784, 14.0, 0.28, 0.7], "200 to 400": [8.2, 1.399, 30.3, 0.41, 6.8], "400 to 600": [14.6, 0.928, 27.0, 0.46, 12.2], "600 to 800": [17.6, 0.776, 18.4, 0.51, 10.4], "800 to 1000": [15.7, 0.56, 7.4, 0.42, 14.3], "1000 to 1200": [18.0, 0.282, 2.4, 0.35, 14.2], "1200 to 1400": [14.6, 0.107, 0.4, 0.21, 16.0], "1400 to 1600": [5.9, 0.032, 0.0, 0.08, 10.0], "1600 to 1800": [1.3, 0.012, 0.0, 0.03, 1.9], "1800 to 2000": [0.2, 0.004, 0.0, 0.02, 3.7], "2000 to 2200": [0.1, 0.0, 0.0, 0.01, 0.0], "2200 to 2400": [0.2, 0.002, 0.0, 0.01, 5.1], "2400 to 2600": [0.1, 0.0, 0.0, 0.01, 0.0], "2600 to 2800": [0.2, 0.0, 0.0, 0.01, 2.3], "2800 to 3000": [0.6, 0.0, 0.0, 0.01, 1.2], "3000 to 3200": [1.3, 0.001, 0.0, 0.01, 0.8], "3200 to 3400": [0.5, 0.0, 0.0, 0.01, 0.4]}}, "run_times": ["r²SCAN+rVV10 relaxation, perturbation theory and Allen–Feldman sums in our DFT code, 4 runs (104 to 106 atoms): 225 to 325 s each on 16 vCPUs (AMD EPYC).", "r²SCAN+rVV10 relaxation, perturbation theory with a field and Allen–Feldman sums in our DFT code, 2 runs (105 atoms): 390 to 398 s each on 16 vCPUs (AMD EPYC)."]}